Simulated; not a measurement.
{"film": "amorphous SiOₓ with x = 1.5", "guest": "Pb", "charge": "0", "method": "Plane-wave PAW DFT in our DFT code, at Γ, in fixed periodic cells with one added atom of the guest. Many starts were proposed by a learned potential, and r²SCAN found every structure here, with a cutoff of 330 eV, coarse grids and a held total spin. Energies are single points at those structures, with a free spin and the program's search for lower electronic states, in r²SCAN, r²SCAN+rVV10 and PBEsol at 570 eV, and in HSE06 and DD-PBE0 at 510 eV. (The cutoffs are smooth, and the program's warnings quote their upper ends, 10% higher.) Another method may prefer another site, spin or path than r²SCAN's. DD-PBE0 is PBE0 with 1/ε∞ of exact exchange, here 0.39. A full shell with a wide gap was tested for a magnetic state only in r²SCAN. There is no spin–orbit coupling, and no thermal or zero-point term. A cell's highest filled and lowest empty Kohn–Sham levels are given where they lie at the guest, shifted for its images, which can put them outside the gap.", "cells": "The film is modelled by 5 periodic cells, with no surface, which were chosen from 12 for a low energy and a wide gap. Each was built from chosen groups, with no dangling bond, by Wooten, Winer and Weaire's bond switching on our own rough springs, at a chosen 2.2 g/cm³, so its chemistry is assumed, and a deposited film has more defects. The learned potential PET-MAD-S 1.6 then relaxed each, with or without a brief anneal, and kept whichever of 60 or more local disturbances lowered it, and r²SCAN+rVV10 relaxed it to zero stress. This record uses 2 of them.", "check_against_measurements": "This film and charge haven't been checked. In the method's main check, which it missed, singly charged ions' barriers in SiO₂ and As₂Se₃ were about a quarter too low. Six looser comparisons were from 56% too low to 31% too high, and four disputed or doubtful measurements were missed by factors of 2 to 9.", "known_errors": "Cells' barriers scatter by a median 21% of their mean. A missed chain leaves a barrier too high, and a missed site too low. Searched twice as hard from another seed, 11 barriers under 2.8 eV moved by a mean of 7% (37% at worst). Higher ones are usually too high: 11 moved by a mean of 12% (39% at worst), mostly downwards. The RPA, at r²SCAN's structures, differed from 113 full shells' barriers by a mean of 4%, and VASP's r²SCAN from 14 barriers by 1%. In cells four times as large, 9 barriers at charge +1 moved by a mean of 1.4%, and 3 other saddles weren't found again. Real films have rarer and deeper traps, and other defects, than a few small cells do.", "film_alone": {"atoms_in_a_cell": {"Si": 44, "O": 66}, "density_g_per_cm3": 2.22, "r²SCAN_permittivity_at_Γ_as_a_median_of_three_cells": {"static": 4.45, "optical": 2.58}, "gap_at_Γ_eV": {"r²SCAN": 3.25, "r²SCAN+rVV10": 3.2, "PBEsol": 2.83, "HSE06": 4.02, "DD-PBE0": 5.84}}, "definitions": "A cell's barrier is the highest top on the lowest chain of hops found that takes the guest from its lowest site to a site at least 10 Å away, and counts from the lowest site. The search, in r²SCAN, pulled the guest from the low sites in many directions, ran elastic bands between some of them, converged the saddles that mattered, and relaxed to both sides of each. The other methods were run only at the first site and r²SCAN's one or two highest tops, so they can miss their own highest. It's that atom's own barrier, with no field and no other defect. The charge is the whole cell's, and the barrier has no correction for its images. The film's strain energy is that of its atoms as they stand, with the guest taken away, over the untouched film. Its lasting change compares the last site with the first, each emptied and relaxed. Two of the film's atoms count as bonded up to 0.33 Å over their covalent radii's sum, unless both are Si, Ge, B or P and they share two or more N, O or C neighbours. A bond is listed as broken or made only if their distance also changes by over 0.5 Å, and a metal's contacts with metals, Si or Ge aren't listed.", "this_charge's_mean_energy_over_the_stablest_at_mid-gap_eV": {"r²SCAN": 0.0, "HSE06": 0.0}, "mean_barrier_eV": {"r²SCAN": 1.63, "r²SCAN+rVV10": 1.61, "PBEsol": 1.25, "HSE06": 1.66, "DD-PBE0": 1.74}, "methods_spread_percent_of_r²SCAN's": 30, "methods_agree_on_the_cells'_order": true, "rates": {"about": "log₁₀ of the rate a second of such a move, from each method's mean barrier, with an assumed prefactor of 10¹³ a second, no field, and the film and the charge unchanged. An error of 0.2 eV is 1.5 powers of ten at 400 °C.", "100 °C": {"r²SCAN": -9.0, "r²SCAN+rVV10": -8.7, "PBEsol": -3.9, "HSE06": -9.4, "DD-PBE0": -10.5, "r²SCAN's_slowest_and_fastest_cells": [-14.1, -4.0]}, "400 °C": {"r²SCAN": 0.8, "r²SCAN+rVV10": 0.9, "PBEsol": 3.6, "HSE06": 0.6, "DD-PBE0": 0.0, "r²SCAN's_slowest_and_fastest_cells": [-2.0, 3.6]}}, "by_cell": {"cell 1": {"search": "141 pulls and 4 bands met 22 sites and 8 converged saddles, in 4,765 force calls, of which the last 3,649 gained little or nothing.", "barrier_eV": {"r²SCAN": 2.0, "r²SCAN+rVV10": 1.98, "PBEsol": 1.28, "HSE06": 2.03, "DD-PBE0": 2.2}, "r²SCAN": {"lowest_site": {"film's_bonds_changed": "none", "neighbours_Å": "none (the nearest is O at 2.79)", "cell's_moment_μB": 2.0, "guest's_Hirshfeld_moment_μB": 1.25, "highest_filled_level": {"over_the_film's_valence_edge_eV": 2.14, "share_on_the_guest": 0.64}, "film's_strain_energy_eV": 0.11, "atoms_within_3.6_Å_of_the_guest_xyz": "O 2.65 0.81 -0.27; O -2.15 -1.53 -1.06; Si -1.87 -0.89 -2.57; O 1.65 -2.29 1.80; O -2.31 2.13 -1.26; Si -1.68 1.42 -2.61; O 2.02 2.44 1.59; O 3.05 -1.76 -0.40"}, "highest_top": {"distance_from_the_lowest_site_Å": 7.7, "film's_bonds_changed_since_then": "none", "neighbours_Å": "O 2.44, O 2.63, Si 2.98", "cell's_moment_μB": 0.0, "guest's_Hirshfeld_moment_μB": 0.03, "film's_strain_energy_eV": 1.1, "atoms_within_3.6_Å_of_the_guest_xyz": "O -1.92 -0.49 1.42; O 1.15 -1.15 -2.07; O 2.33 0.29 1.47; Si -2.57 -1.11 -0.03; Si -0.87 -1.00 2.64; Si 1.40 2.23 -1.39; Si 0.96 0.35 -2.80; O -2.83 0.14 -1.07; Si 2.44 1.69 0.59; Si 1.40 -0.24 2.75; Si -1.40 -2.92 -0.75; Si 0.47 -2.66 -2.11; O 0.21 3.30 -0.96; O -0.56 0.44 -3.38"}, "hops": [{"top_eV": 1.4, "top_is": "a site with next to no barrier beside it", "neighbours_at_the_top_Å": "O 2.46, O 2.59", "next_site_eV": 1.0, "neighbours_there_Å": "O 2.52, O 2.59", "guest_moves_Å": 5.8, "film's_largest_move_Å": 0.6, "lesser_sites_passed": 2}, {"top_eV": 2.0, "neighbours_at_the_top_Å": "O 2.44, O 2.63, Si 2.98", "next_site_eV": 0.33, "neighbours_there_Å": "O 2.51", "guest_moves_Å": 4.8, "film's_largest_move_Å": 0.4}], "film's_bonds_changed_at_the_end": "none", "lasting_change_in_the_film_eV": 0.0}}, "cell 2": {"search": "137 pulls and 5 bands met 20 sites and 7 converged saddles, in 4,070 force calls, until nothing was left to try.", "barrier_eV": {"r²SCAN": 1.26, "r²SCAN+rVV10": 1.24, "PBEsol": 1.22, "HSE06": 1.28, "DD-PBE0": 1.28}, "r²SCAN": {"lowest_site": {"film's_bonds_changed": "none", "neighbours_Å": "O 2.70", "cell's_moment_μB": 2.0, "guest's_Hirshfeld_moment_μB": 1.15, "highest_filled_level": {"over_the_film's_valence_edge_eV": 1.42, "share_on_the_guest": 0.57}, "film's_strain_energy_eV": 0.17, "atoms_within_3.6_Å_of_the_guest_xyz": "O 2.53 -0.68 -0.68; O -2.12 0.37 1.87; Si 2.85 -1.23 0.89; Si -2.43 -1.28 1.78; Si 2.19 0.42 2.47; O -3.02 -1.69 0.30; O 1.50 -0.64 -3.08; O 0.95 3.20 1.01; O -3.30 0.32 -1.27"}, "highest_top": {"distance_from_the_lowest_site_Å": 5.9, "film's_bonds_changed_since_then": "none", "neighbours_Å": "O 2.57", "cell's_moment_μB": 2.0, "guest's_Hirshfeld_moment_μB": 1.25, "highest_filled_level": {"over_the_film's_valence_edge_eV": 2.27, "share_on_the_guest": 0.51}, "film's_strain_energy_eV": 0.47, "atoms_within_3.6_Å_of_the_guest_xyz": "O -0.37 -0.69 2.45; O -0.71 -0.12 -2.75; O -0.11 2.34 -1.88; O -1.38 -2.35 -1.34; O 0.84 3.03 0.59; O 1.67 -2.19 1.67; Si 1.18 -1.15 2.77; Si -0.12 3.43 -0.65; Si -1.42 -1.61 -2.77; Si -0.81 1.49 -3.08; O 2.08 0.16 2.86"}, "hops": [{"top_eV": 1.26, "neighbours_at_the_top_Å": "O 2.57", "next_site_eV": 0.52, "neighbours_there_Å": "none (the nearest is O at 2.77)", "guest_moves_Å": 7.7, "film's_largest_move_Å": 0.2, "lesser_sites_passed": 2}, {"top_eV": 0.86, "neighbours_at_the_top_Å": "none (the nearest is O at 2.80)", "next_site_eV": 0.58, "neighbours_there_Å": "O 2.63", "guest_moves_Å": 0.9, "film's_largest_move_Å": 0.2}, {"top_eV": 0.9, "neighbours_at_the_top_Å": "O 2.54, O 2.59", "next_site_eV": 0.38, "neighbours_there_Å": "O 2.55", "guest_moves_Å": 4.8, "film's_largest_move_Å": 0.5}], "film's_bonds_changed_at_the_end": "none", "lasting_change_in_the_film_eV": 0.0}}}, "doubts": ["Some of these results are doubtful; see the notes after them."], "notes_on_the_results": {"doubts": ["At the lowest site in cell 1, in r²SCAN+rVV10 and PBEsol, much of the spin lies in the film, away from the guest.", "At the highest top in cell 1, the state in r²SCAN, r²SCAN+rVV10, PBEsol, HSE06 and DD-PBE0 has a moment of about 0 μB, but the structure was found with 2.", "At the highest top in cell 1, the program questions the state or energy in r²SCAN, r²SCAN+rVV10 and PBEsol (unconfirmed_state).", "At the lowest site in cell 2, in r²SCAN, r²SCAN+rVV10, PBEsol, HSE06 and DD-PBE0, much of the spin lies in the film, away from the guest.", "At the highest top in cell 2, in PBEsol, much of the spin lies in the film, away from the guest."]}, "run_times": ["further relaxations at one charge, in r²SCAN at the searches' cutoff, in our DFT code, 2 runs (111 atoms): 148 to 155 s each on one H100.", "a stretch of the search for hops, in r²SCAN at the searches' cutoff, in our DFT code, 2 runs (111 atoms): 779 to 899 s each on one H100.", "bands that could complete a lower chain, in r²SCAN at the searches' cutoff, in our DFT code (111 atoms): 30 s on one H100.", "single points in r²SCAN, with the search for lower states, in our DFT code, 4 runs (110 to 111 atoms): 107 to 1,019 s each on 8 vCPUs (AMD EPYC 9755).", "single points in r²SCAN, then r²SCAN+rVV10, then PBEsol, with the search for lower states, in our DFT code, 4 runs (111 atoms): 384 to 1,097 s each on 8 vCPUs (AMD EPYC 9755).", "single points in HSE06, then DD-PBE0, with the search for lower states, in our DFT code, 4 runs (111 atoms): 29 to 35 s each on one H100.", "relaxations of the film with the guest taken out, in r²SCAN at the searches' cutoff, in our DFT code, 2 runs (110 atoms): 138 to 152 s each on 4 vCPUs (AMD EPYC 9755)."]}